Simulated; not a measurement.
{"formula": "Mg2Ag5In2", "space_group": "Amm2", "property": "relaxed structure and formation energy", "method": {"name": "r²SCAN", "program": "dft", "known_error": "On alloys and other crystals with few anions or none in our tests, it missed measured formation enthalpies by 0.05 eV per atom and volumes by 1.5% on average. Its competing phases and elements may have used any of our builds. Put on one zero, their energies agreed within 0.13 meV per atom in nine of ten, but about one magnetic run in fifty ended in another state."}, "notes": ["A learned potential took the relaxation's first steps, and DFT finished it. No distortion of lower symmetry was looked for, except any that an order of spins or orbitals brings, so the crystal may be unstable against one.", "The hull is built from a list of measured and predicted phases of these elements, in the same method. Most of those were relaxed by a learned potential and then loosely by DFT, which in a few left the potential's cell as it was.", "In our tests the cohesive energies of 22 transition metals missed by 0.4 eV per atom on average, and a compound carries its elements' errors in proportion.", "The states at the Fermi level are averaged over about 0.1 eV.", "A label such as Ag1 counts that element's sites, in the structure's order.", "The formation energy is relative to hcp Mg, fcc Ag and tetragonal In.", "Our list of phases has no other structure of this formula, so none was compared."], "caution": "Some of these results are doubtful; see the notes after them.", "structure": {"cell": {"a": 8.613, "b": 4.742, "c": 8.257}, "sites": [["Mg", "4c", 0.3154, 0, 0], ["Ag", "2a", 0, 0, 0.0043], ["Ag", "4c", 0.1682, 0, 0.6686], ["Ag", "4c", 0.3366, 0, 0.3328], ["In", "2a", 0, 0, 0.3367], ["In", "2b", 0.5, 0, 0.6661]], "relaxed_in": "r²SCAN", "before_relaxation": {"source": "a calculated one from the Alexandria database", "space_group": "Amm2", "cell": {"a": 8.703, "b": 4.683, "c": 8.626}, "sites": [["Mg", "4c", 0.3111, 0, 0], ["Ag", "2a", 0, 0, 0.0655], ["Ag", "4c", 0.1682, 0, 0.6971], ["Ag", "4c", 0.3376, 0, 0.3234], ["In", "2a", 0, 0, 0.3866], ["In", "2b", 0.5, 0, 0.6554]]}}, "values": {"formation_energy_eV_per_atom": -0.091, "energy_above_hull_meV_per_atom": 53, "cohesive_energy_eV_per_atom": 2.6, "band_gap_eV": 0.0, "states_at_fermi_level_per_eV_per_atom": 0.17, "unenhanced_sommerfeld_coefficient_mJ_per_K2_per_mol_of_atoms": 0.39, "density_g_per_cm3": 8.05, "volume_Å3_per_atom": 18.74, "magnetic_order": "none", "dimensions_of_bonding": 3, "is_polar": false, "nearest_neighbours_Å": {"Mg–Ag": 2.72, "Ag–In": 2.74}, "neighbours": {"Mg": "7 Ag at 2.72 to 3.03 Å, 3 In (2 at 3.17 and 1 at 3.18 Å) and 1 Mg at 3.18 Å", "Ag1": "2 Mg at 2.72 Å, 3 In (1 at 2.74 and 2 at 2.75 Å) and 6 Ag (4 at 3.09 and 2 at 3.13 Å)", "Ag2": "4 In (1 at 2.86, 1 at 3.10 and 2 at 3.11 Å), 7 Ag (1 at 2.90, 4 at 3.09 and 2 at 3.13 Å) and 3 Mg (1 at 3.02 and 2 at 3.03 Å)", "Ag3": "3 Mg at 2.75 Å, 4 Ag (1 at 2.82, 2 at 3.09 and 1 at 3.13 Å) and 4 In (1 at 2.90, 2 at 3.08 and 1 at 3.09 Å)", "In1": "11 Ag at 2.74 to 3.11 Å", "In2": "8 Ag (2 at 2.86, 4 at 3.08 and 2 at 3.09 Å) and 6 Mg (4 at 3.17 and 2 at 3.18 Å)"}, "lowest_mixture_of_other_formulas": [{"formula": "MgAg2In", "space_group": "Fm-3m", "share_of_atoms": 0.556, "formation_energy_eV_per_atom": -0.159, "structure_is_from": "the Materials Project"}, {"formula": "Mg3Ag7In2", "space_group": "I4/mmm", "share_of_atoms": 0.333, "formation_energy_eV_per_atom": -0.15, "structure_is_from": "Alexandria"}, {"formula": "Ag3In", "space_group": "Pmmn", "share_of_atoms": 0.111, "formation_energy_eV_per_atom": -0.054, "structure_is_by_analogy": true}], "energy_above_that_mixture_meV_per_atom": 53}, "notes_on_the_results": {"notes": ["The crystal's relaxation moved far from the starting structure.", "The crystal's structure is within 0.1 Å of space group P-6m2.", "No lower state came from starting with parallel spins."]}, "run_times": {"relaxation_and_ground_state": ["The learned potential PET-MAD, first guess at the structure, which DFT may not use (9 atoms): 11 s on 4 vCPUs (Intel Xeon).", "r²SCAN single point, 4 runs (9 atoms): from 12 s (48 k-points, spin-polarised) to 22 s (180 k-points, spin-polarised, light settings) on 4 vCPUs (AMD EPYC), summing to 64 s.", "r²SCAN relaxation, 3 runs (9 atoms): from 14 s (540 k-points, 4 steps) to 19 s (256 k-points, 8 steps) on 16 vCPUs (AMD EPYC), summing to 48 s.", "r²SCAN single point with band energies (9 atoms, 288 k-points, bands at 223 k-points): 18 s on 16 vCPUs (AMD EPYC).", "Together these used 23 vCPU-minutes."]}}